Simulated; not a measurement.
{"formula": "Mg6AuGa", "space_group": "I4/mmm", "property": "relaxed structure and formation energy", "method": {"name": "r²SCAN", "program": "dft", "known_error": "On alloys and other crystals with few anions or none in our tests, it missed measured formation enthalpies by 0.05 eV per atom and volumes by 1.5% on average. Its competing phases and elements may have used any of our builds. Put on one zero, their energies agreed within 0.13 meV per atom in nine of ten, but about one magnetic run in fifty ended in another state."}, "notes": ["A learned potential took the relaxation's first steps, and DFT finished it. No distortion of lower symmetry was looked for, except any that an order of spins or orbitals brings, so the crystal may be unstable against one.", "The values with spin–orbit coupling rest on a further run, with no atom moved. All the others leave it out.", "The hull is built from a list of measured and predicted phases of these elements, in the same method. Most of those were relaxed by a learned potential and then loosely by DFT, which in a few left the potential's cell as it was.", "In our tests the cohesive energies of 22 transition metals missed by 0.4 eV per atom on average, and a compound carries its elements' errors in proportion.", "The states at the Fermi level are averaged over about 0.1 eV.", "A label such as Mg1 counts that element's sites, in the structure's order.", "The formation energy is relative to hcp Mg, fcc Au and α-Ga.", "Our list of phases has no other structure of this formula, so none was compared."], "structure": {"cell": {"a": 4.899, "c": 13.308}, "sites": [["Mg", "4e", 0, 0, 0.2468], ["Mg", "8g", 0, 0.5, 0.1123], ["Au", "2a", 0, 0, 0], ["Ga", "2b", 0, 0, 0.5]], "relaxed_in": "r²SCAN", "before_relaxation": {"source": "a calculated one from the Alexandria database", "space_group": "I4/mmm", "cell": {"a": 4.999, "c": 13.075}, "sites": [["Mg", "4e", 0, 0, 0.2466], ["Mg", "8g", 0, 0.5, 0.1139], ["Au", "2a", 0, 0, 0], ["Ga", "2b", 0, 0, 0.5]]}}, "values": {"formation_energy_eV_per_atom": -0.181, "energy_above_hull_meV_per_atom": 98, "cohesive_energy_eV_per_atom": 2.25, "band_gap_eV": 0.0, "states_at_fermi_level_per_eV_per_atom": 0.34, "unenhanced_sommerfeld_coefficient_mJ_per_K2_per_mol_of_atoms": 0.8, "density_g_per_cm3": 4.29, "volume_Å3_per_atom": 19.96, "magnetic_order": "none", "formation_energy_with_spin_orbit_eV_per_atom": -0.185, "band_gap_with_spin_orbit_eV": 0.0, "states_at_fermi_level_with_spin_orbit_per_eV_per_atom": 0.34, "dimensions_of_bonding": 3, "is_polar": false, "nearest_neighbours_Å": {"Mg–Au": 2.87, "Mg–Ga": 2.87, "Mg–Mg": 2.99}, "neighbours": {"Mg1": "12 Mg (4 at 3.03, 4 at 3.08 and 4 at 3.47 Å), 1 Au at 3.28 Å and 1 Ga at 3.37 Å", "Mg2": "2 Au at 2.87 Å, 2 Ga at 2.87 Å and 9 Mg (5 at 2.99 to 3.08 and 4 at 3.46 Å)", "Au": "10 Mg (8 at 2.87 and 2 at 3.28 Å)", "Ga": "10 Mg (8 at 2.87 and 2 at 3.37 Å)"}, "shortest_distances_of_other_pairs_Å": {"Au–Ga": 3.46}, "lowest_mixture_of_other_formulas": [{"formula": "Mg3Au", "space_group": "P6_3cm", "share_of_atoms": 0.5, "formation_energy_eV_per_atom": -0.434, "structure_is_from": "the Materials Project"}, {"formula": "Mg5Ga2", "space_group": "Ibam", "share_of_atoms": 0.438, "formation_energy_eV_per_atom": -0.142, "structure_is_from": "the Materials Project"}, {"formula": "Mg", "share_of_atoms": 0.062}], "energy_above_that_mixture_meV_per_atom": 98}, "notes_on_the_results": {"notes": ["No moments survive from a start with parallel spins."]}, "run_times": {"relaxation_and_ground_state": ["The learned potential PET-MAD, first guess at the structure, which DFT may not use (8 atoms): 14 s on 4 vCPUs (AMD EPYC).", "r²SCAN single point, 4 runs (8 atoms): from 4 s (75 k-points, spin-polarised) to 11 s (243 k-points, spin-polarised, light settings) on 4 vCPUs, summing to 29 s.", "r²SCAN relaxation (8 atoms, 243 k-points, 10 steps): 11 s on 4 vCPUs (AMD EPYC).", "r²SCAN relaxation (8 atoms, 576 k-points, 8 steps): 12 s on 16 vCPUs (Intel Xeon).", "r²SCAN single point with band energies (8 atoms, 256 k-points, bands at 153 k-points): 17 s on 4 vCPUs (Intel Xeon).", "r²SCAN single point with density of states (8 atoms, 147 k-points, 1,176-point k-mesh for the density of states): 6 s on 4 vCPUs (AMD EPYC).", "r²SCAN+SOC single point with density of states (8 atoms, 147 k-points, 1,176-point k-mesh for the density of states): 17 s on 16 vCPUs (Intel Xeon).", "Together these used 13 vCPU-minutes."]}}